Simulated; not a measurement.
{"conductor": "Ru2Al3 (Os2Al3 type)", "space_group": "I4/mmm (139)", "shape": "a free-standing (001) film with both faces ending in Al that, as cut, lies 1.26 Å above the next layer, of Ru", "atoms_in_the_bare_cut's_repeat": "Al6Ru4", "nominal_thickness_nm_at_r²SCAN's_lattice": 1.43, "series": ["The (001) films of Ru2Al3 (Os2Al3 type) with both faces ending in Al that, as cut, lies 1.26 Å above the next layer, of Ru"], "about": "The ballistic conductance counts the channels that are open along the current, with the atoms at rest. It's the most that this perfect periodic structure could pass, with ideal contacts, and isn't a resistivity: a real line conducts far less once it's longer than a mean free path, and roughness can scatter its surface's states most.", "method": "Plane-wave PAW DFT in VASP, in r²SCAN, PBEsol, RPBE and PBEsol+SOC, at 450 eV, with the datasets Al and Ru_pv, about 15 Å of vacuum and no dipole correction. The structure is r²SCAN's, and in PBEsol and RPBE it's scaled evenly to that method's own bulk volume, without being relaxed again. PBEsol+SOC adds spin–orbit coupling to PBEsol's converged potential, without further self-consistency. The self-consistent run, which gives the work function, has a Gaussian smearing of 0.06 eV, and k-points that span 60 Å or more. In its fixed potential we took the bands and their slopes at 273 k-points in r²SCAN, on a mesh that is 2 times as fine near the Fermi level. Our own script then continued each level linearly across its cell of that mesh, found the chemical potential at 300 K, and averaged the number of open channels over the electrons' energies. The bulk's values are calculated likewise, along the same direction. The nominal thickness is that of a layer that holds the conductor's atoms at the bulk's mean volume for an atom. The excess energy is at 0 K, over as much of the bulk crystal as its atoms make. 1 fΩ m² is 10⁻¹⁵ Ω m², and one quantum is 77.5 µS.", "structure_found_by": "It's a flat cut through the crystal. It keeps r²SCAN's bulk lattice along its plane, in the shortest repeat. PBEsol relaxed all its atoms, both as cut and from a shaken start with no symmetry. The shaken one ended no lower, to within 5 meV, so r²SCAN then relaxed the other. Longer repeats and other packings weren't searched, so it needn't be the lowest form, and a real film might reconstruct or break up. r²SCAN's relaxation has 0.1 eV of smearing, and k-points that span 40 Å or more. With those it also tried a start with parallel moments and one with mixed signs. No moment of 0.1 μB stayed that lowers the cell by 3 meV, so the final runs start with no spin.", "tests": "Our sums gave free electrons' exact conductance within 1% in one, two and three dimensions, but they can miscount at a node or a small gap, usually upwards, unless the mesh there is very fine. Several metals' bulk conductances are within about 1% of those that a second code, our DFT code, gave by another method, and CoSi's and CuAl2's within 3%. A finer mesh moved most tested bulks' by at most about 1%. In seven films, of Cu, Ru, Mo, NiAl, MoP, CoSi and NbAs, a cutoff of 600 eV, 5 Å more vacuum, denser k-points or a finer mesh for the bands moved r²SCAN's conductance by at most 1.1%, its excess energy by 0.4% and its work function by 0.03 eV (0.7%). ", "lab_check": "The conductance hasn't been checked against measurements. The work functions missed our check, on 24 clean faces of ten elements, in films of 1.5 nm or more, against Derry, Kern and Worth's recommended values (as arXiv:1902.07811 quotes them). On average r²SCAN's were 0.28 eV (5.9%) off, PBEsol's 0.20 eV (4.2%) and RPBE's 0.41 eV (8.7%), mostly too low, where our mark was 5%. Their changes between faces were 38 to 43% off, against a mark of 35%, though about 89% had the right sign.", "results": {"r²SCAN": {"ballistic_conductance_along": {"[010]": {"in_quanta_of_2e2_over_h_per_nm_of_width": 9.09, "per_area_of_the_cross_section_per_fOhm_m2": 0.493, "the_bulk's_per_fOhm_m2": 0.488, "over_the_bulk's": 1.01, "quanta_with_the_chemical_potential_shifted_by_eV": {"-0.2": 9.93, "-0.1": 9.46, "+0.1": 8.6, "+0.2": 8.19}, "conductivity_over_the_bulk's_if_all_states_had_one_lifetime": 1.1}, "[110]": {"in_quanta_of_2e2_over_h_per_nm_of_width": 8.99, "per_area_of_the_cross_section_per_fOhm_m2": 0.488, "the_bulk's_per_fOhm_m2": 0.514, "over_the_bulk's": 0.95, "quanta_with_the_chemical_potential_shifted_by_eV": {"-0.2": 10.1, "-0.1": 9.47, "+0.1": 8.43, "+0.2": 7.92}, "conductivity_over_the_bulk's_if_all_states_had_one_lifetime": 1.1}}, "density_of_states_at_the_chemical_potential_per_eV_and_atom_of_the_conductor": 0.193, "the_bulk's_density_of_states": 0.234, "work_function_eV": 3.3, "excess_energy_eV_per_atom": 0.162, "excess_energy_per_nominal_surface_J_m2": 1.37}, "PBEsol": {"lengths_scaled_by": 0.9988, "ballistic_conductance_along": {"[010]": {"in_quanta_of_2e2_over_h_per_nm_of_width": 9.1, "per_area_of_the_cross_section_per_fOhm_m2": 0.494, "the_bulk's_per_fOhm_m2": 0.493, "over_the_bulk's": 1.0, "quanta_with_the_chemical_potential_shifted_by_eV": {"-0.2": 10.3, "-0.1": 9.58, "+0.1": 8.63, "+0.2": 8.17}, "conductivity_over_the_bulk's_if_all_states_had_one_lifetime": 1.1}, "[110]": {"in_quanta_of_2e2_over_h_per_nm_of_width": 9.0, "per_area_of_the_cross_section_per_fOhm_m2": 0.489, "the_bulk's_per_fOhm_m2": 0.518, "over_the_bulk's": 0.945, "quanta_with_the_chemical_potential_shifted_by_eV": {"-0.2": 10.4, "-0.1": 9.56, "+0.1": 8.43, "+0.2": 7.87}, "conductivity_over_the_bulk's_if_all_states_had_one_lifetime": 1.1}}, "density_of_states_at_the_chemical_potential_per_eV_and_atom_of_the_conductor": 0.205, "the_bulk's_density_of_states": 0.255, "work_function_eV": 3.35, "excess_energy_eV_per_atom": 0.169, "excess_energy_per_nominal_surface_J_m2": 1.43}, "RPBE": {"lengths_scaled_by": 1.0128, "ballistic_conductance_along": {"[010]": {"in_quanta_of_2e2_over_h_per_nm_of_width": 8.97, "per_area_of_the_cross_section_per_fOhm_m2": 0.48, "the_bulk's_per_fOhm_m2": 0.478, "over_the_bulk's": 1.01, "quanta_with_the_chemical_potential_shifted_by_eV": {"-0.2": 10.1, "-0.1": 9.43, "+0.1": 8.47, "+0.2": 7.99}, "conductivity_over_the_bulk's_if_all_states_had_one_lifetime": 1.11}, "[110]": {"in_quanta_of_2e2_over_h_per_nm_of_width": 8.85, "per_area_of_the_cross_section_per_fOhm_m2": 0.474, "the_bulk's_per_fOhm_m2": 0.501, "over_the_bulk's": 0.946, "quanta_with_the_chemical_potential_shifted_by_eV": {"-0.2": 10.2, "-0.1": 9.41, "+0.1": 8.26, "+0.2": 7.67}, "conductivity_over_the_bulk's_if_all_states_had_one_lifetime": 1.11}}, "density_of_states_at_the_chemical_potential_per_eV_and_atom_of_the_conductor": 0.215, "the_bulk's_density_of_states": 0.265, "work_function_eV": 3.23, "excess_energy_eV_per_atom": 0.143, "excess_energy_per_nominal_surface_J_m2": 1.18}, "PBEsol+SOC": {"lengths_scaled_by": 0.9988, "ballistic_conductance_along": {"[010]": {"in_quanta_of_2e2_over_h_per_nm_of_width": 9.07, "per_area_of_the_cross_section_per_fOhm_m2": 0.493, "the_bulk's_per_fOhm_m2": 0.491, "over_the_bulk's": 1.0, "quanta_with_the_chemical_potential_shifted_by_eV": {"-0.2": 10.4, "-0.1": 9.55, "+0.1": 8.61, "+0.2": 8.12}, "conductivity_over_the_bulk's_if_all_states_had_one_lifetime": 1.12}, "[110]": {"in_quanta_of_2e2_over_h_per_nm_of_width": 8.92, "per_area_of_the_cross_section_per_fOhm_m2": 0.484, "the_bulk's_per_fOhm_m2": 0.51, "over_the_bulk's": 0.949, "quanta_with_the_chemical_potential_shifted_by_eV": {"-0.2": 10.4, "-0.1": 9.49, "+0.1": 8.35, "+0.2": 7.78}, "conductivity_over_the_bulk's_if_all_states_had_one_lifetime": 1.12}}, "density_of_states_at_the_chemical_potential_per_eV_and_atom_of_the_conductor": 0.206, "the_bulk's_density_of_states": 0.257}}, "agreement_on_the_conductance_per_area": {"[010]": {"range_across_methods_as_percent_of_their_mean": 3, "it_is": "within 3% of the bulk's in at least one method"}, "[110]": {"range_across_methods_as_percent_of_their_mean": 3, "it_is": "below the bulk's in every method"}}, "inside_the_film": {"about": "In r²SCAN. The shares of the conductance along [010] weigh each state by its projections on the atoms' spheres, which favour d orbitals.", "layers": 10, "spacings_of_the_top_layers_in_the_bulk_and_here_A": [[1.26, 1.161], [1.51, 1.556], [1.51, 1.486]], "percent_of_the_conductance_by_layer_from_the_top": [["Al", 2.0], ["Ru", 25.7], ["Al", 1.1], ["Ru", 19.3], ["Al", 1.9], ["Al", 1.9], ["Ru", 19.3], ["Al", 1.1], ["Ru", 25.8], ["Al", 2.0]]}, "structure_in_r²SCAN": {"repeat_A": [[3.076, 0.0, 0.0], [0.0, 3.076, 0.0]], "currents'_directions": {"[010]": [1.0, 0.0, 0.0], "[110]": [0.707, -0.707, 0.0]}, "atoms_A": [["Al", 1.538, 1.538, 7.598], ["Ru", 0.0, 0.0, 8.759], ["Al", 1.538, 1.538, 10.315], ["Ru", 0.0, 0.0, 11.801], ["Al", 1.538, 1.538, 13.065], ["Al", 0.0, 0.0, 14.635], ["Ru", 1.538, 1.538, 15.899], ["Al", 0.0, 0.0, 17.385], ["Ru", 1.538, 1.538, 18.941], ["Al", 0.0, 0.0, 20.102]]}, "run_times": ["r²SCAN relaxation of a bulk crystal, in VASP, 2 runs (5 atoms): 352 to 888 s each on 16 vCPUs (Intel Xeon).", "r²SCAN bands of a bulk crystal, in VASP (5 atoms): 6,323 s on 32 vCPUs (AMD EPYC).", "PBEsol relaxation of a bulk crystal, in VASP, 2 runs (5 atoms): 86 to 304 s each on 16 vCPUs (AMD EPYC, Intel Xeon).", "PBEsol bands of a bulk crystal, in VASP (5 atoms): 2,374 s on 32 vCPUs (AMD EPYC).", "RPBE relaxation of a bulk crystal, in VASP, 2 runs (5 atoms): 254 to 398 s each on 16 vCPUs (AMD EPYC).", "RPBE bands of a bulk crystal, in VASP (5 atoms): 2,535 s on 32 vCPUs (AMD EPYC).", "PBEsol bands with spin–orbit coupling of a bulk crystal, in VASP (5 atoms): 25,404 s on 32 vCPUs (AMD EPYC).", "PBEsol relaxation of a film, in VASP, 2 runs (10 atoms): 70 to 552 s each on 16 vCPUs (AMD EPYC, Intel Xeon).", "r²SCAN relaxation of a film, in VASP (10 atoms): 206 s on 16 vCPUs (Intel Xeon).", "r²SCAN single point of a film, in VASP, 2 runs (10 atoms): 460 to 499 s each on 16 vCPUs (AMD EPYC, Intel Xeon).", "r²SCAN bands of a film, in VASP (10 atoms): 1,543 s on 16 vCPUs (AMD EPYC).", "r²SCAN single point of a bulk crystal, in VASP (5 atoms): 637 s on 16 vCPUs (AMD EPYC).", "PBEsol bands of a film, in VASP (10 atoms): 621 s on 16 vCPUs (Intel Xeon).", "PBEsol single point of a bulk crystal, in VASP (5 atoms): 157 s on 16 vCPUs (AMD EPYC).", "RPBE bands of a film, in VASP (10 atoms): 550 s on 16 vCPUs (AMD EPYC).", "RPBE single point of a bulk crystal, in VASP (5 atoms): 261 s on 16 vCPUs (Intel Xeon).", "PBEsol bands with spin–orbit coupling of a film, in VASP (10 atoms): 2,741 s on 16 vCPUs (Intel Xeon)."]}